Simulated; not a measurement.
{"formula": "HgBeTe2", "space_group": "Cm", "property": "Bader charges", "method": {"name": "r²SCAN+rVV10, with Bader's analysis of the density", "program": "our DFT code", "known_error": "In our tests on over 100 crystals, our DFT code's and VASP's mean charges of an element differed by 0.01 e in the median, and by about 0.3 e at most, in perchlorates, where our DFT code's match a calculation with all the electrons."}, "notes": ["Sites are numbered by element in the order of the structure's list, and are given only where an element's atoms differ by 0.05 e or more.", "A Bader charge is not an oxidation state: in a salt it's usually smaller, and in an alloy it also counts how the atoms share the space.", "Our own script averages the atoms' charges, and gives any maximum of the density on a bond between two like atoms of a non-metal or metalloid to those atoms.", "The values leave out spin–orbit coupling.", "The remaining notes are on the crystal's structure and ground state.", "Without spin–orbit coupling, a narrow gap in r²SCAN+rVV10 of a compound of Sb, Te, Hg or Tl can be too wide as well as too narrow.", "With spin–orbit coupling a gap in r²SCAN+rVV10 is usually too narrow, so it needn't be nearer the real one than the gap without."], "values": {"mean_charges_e": {"Hg": 0.16, "Be": 1.55, "Te": -0.85}, "charges_of_unlike_sites_e": {"Te1": -0.83, "Te2": -0.55, "Te3": -0.88, "Te4": -1.15}, "mean_basin_volumes_Å3": {"Hg": 28.1, "Be": 3.2, "Te": 40.0}}, "structure": {"cell": {"a": 14.12, "b": 4.239, "c": 7.535, "beta": 98.85}, "sites": [["Hg", "2a", 0, 0, 0], ["Hg", "2a", 0.2409, 0, 0.722], ["Be", "2a", 0.4896, 0, 0.47], ["Be", "2a", 0.7483, 0, 0.2392], ["Te", "2a", 0.2015, 0, 0.0754], ["Te", "2a", 0.4415, 0, 0.7651], ["Te", "2a", 0.6643, 0, 0.5006], ["Te", "2a", 0.9237, 0, 0.3214]], "relaxed_in": "r²SCAN+rVV10", "starting_structure": "a calculated one from the Alexandria database"}, "ground_state": {"method": "r²SCAN+rVV10", "program": "our DFT code", "energy_above_hull_meV_per_atom": 35, "magnetic_order": "none"}, "run_times": {"this_property": ["Our DFT code, r²SCAN+rVV10 single point with Bader charges (8 atoms, 200 k-points): 40 s on 4 vCPUs (AMD EPYC)."]}}